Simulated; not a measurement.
{"material": "amorphous Hf₀.₈Al₀.₂O₁.₉ on 3C-SiC", "family": "amorphous insulators on silicon, germanium and other cubic channels", "design": {"channel": "3C-SiC", "host": "Hf", "guest": "Al", "share": 0.2, "nitrogen": 0}, "what": "one periodic stack of amorphous Hf₀.₈Al₀.₂O₁.₉ and 3C-SiC(001), with two interfaces", "formula": "Al6Hf24C60O77Si70", "method": "A stack is periodic, with two abrupt interfaces on 3C-SiC(001), and has no native oxide, interlayer, hydrogen or fixed charge. Both of the channel's faces end in Si. The insulator has just enough extra anions to take the electrons of the faces' cut bonds. The insulator was melted and quenched between the faces by the learned potential PET-MAD, with every mass set to 25 u, under restraints that keep the channel whole, its back bonds free of anions, the anions apart and the film unpolarised. Then r²SCAN relaxed it for up to about eight steps at one k-point, with the channel's inner planes held, and lined up the two sides by the potentials at their atoms. The insulator's edges are medians over 6 cells of the glass alone, which PET-MAD quenched and r²SCAN relaxed. They are from PBE0 with 1/ε∞ of exact exchange, in one snapshot of PET-MAD's zero-point and 300 K vibrations. The channel's edges are HSE06's at r²SCAN's lattice, with the valence edge raised as spin–orbit coupling raises r²SCAN's. The code is our DFT code, but for the channel's lattice and spin–orbit shift and the glass's ε∞, which are VASP's.", "check_against_measurements": {"summary": "This method failed its check, against internal photoemission from one group on 12 channels and photoemission from seven groups on silicon. Between channels, a change in the insulator's conduction edge over the channel's valence edge was 0.68 eV off (root mean square), where 0.5 was allowed and predicting no change gives 0.70. A change of insulator was 0.69 eV off for electrons, against 0.64, and 0.87 for holes, against 0.92. Without silica, both were about twice as far off as predicting no change. Against internal photoemission, the conduction edges of insulators other than silica lay 0.5 eV too low on silicon, on average, and 0.5 eV too high on germanium. Barriers for holes were 0.7 eV too high on average, and Al₂O₃'s and HfO₂'s on silicon 0.9 to 2.3 eV too high. Nine of the alloy channels weren't compared, SiGe among them. The channel's gap, which the barrier for electrons subtracts, is unchecked, as are the density, the permittivity and the bonds.", "properties": {}}, "caveats": ["The potential feels no long-range field, and it sets where the ions near the interface end up, and so the interface's dipole. Melting eight pairs again in r²SCAN moved their mean barriers by up to 0.7 eV, and the standard errors leave that out.", "A stack has a gap if r²SCAN gives it over 0.3 eV at its one k-point. The others are averaged in, and the mean is unsound if they are the majority.", "By our own rule, a cell is partly crystallised if its cations' strongest Bragg peak is over half a perfect crystal's. Glassy ones have 0.15 to 0.4 of it, and some lie between.", "The hybrid's gaps of these glasses can miss those of real films by about 2 eV either way. Silica's is 9.9 eV against a measured 8.9 (Afanas'ev and Stesmans, 2000)."], "this_stack": {"electron_barrier_ev": 2.075, "hole_barrier_ev": 2.094, "r2scan_gap_at_one_k_point_ev": 2.579}, "mean_of_all_stacks": {"electron_barrier_ev": 2.66, "hole_barrier_ev": 1.508, "percent_with_a_gap": 100.0}, "partly_crystallised": false, "strongest_bragg_peak_of_the_cations": 0.473, "mean_atom_of_the_channel_faces": {"bonds_to_insulator_anions": 2.0, "bonds_to_insulator_cations": 0.0, "bonds_along_the_face": 0.0, "share_with_under_four_bonds": 0.0}, "largest_force_left_ev_angstrom": 0.103, "quench_ps": 14.1, "structure_from_learned_potential": {"lattice_angstrom": [[8.708, 4.354, 0.0], [-4.354, 8.708, 0.0], [0.0, 0.0, 30.912]], "sites_fractional": [["Si", 0.0023, 0.9981, 0.4132], ["Si", 0.2793, 0.1013, 0.4283], ["Si", 0.2068, 0.4011, 0.4206], ["Si", 0.5002, 0.5002, 0.4207], ["Si", 0.3694, 0.7896, 0.4244], ["Si", 0.7193, 0.9112, 0.4314], ["Si", 0.633, 0.2136, 0.4189], ["Si", 0.9184, 0.3066, 0.4181], ["Si", 0.7945, 0.5977, 0.4207], ["Si", 0.0843, 0.6937, 0.4189], ["C", 0.2547, 0.2481, 0.3882], ["C", 0.3475, 0.9516, 0.3913], ["C", 0.4433, 0.6513, 0.3879], ["C", 0.5555, 0.3525, 0.3859], ["C", 0.6581, 0.0484, 0.3898], ["C", 0.7441, 0.7562, 0.391], ["C", 0.8528, 0.4533, 0.3854], ["C", 0.9548, 0.1532, 0.3836], ["C", 0.0461, 0.8435, 0.3833], ["C", 0.1488, 0.5477, 0.386], ["Si", 0.1063, 0.2015, 0.3508], ["Si", 0.2015, 0.9001, 0.3517], ["Si", 0.2987, 0.5995, 0.3514], ["Si", 0.4032, 0.2981, 0.3524], ["Si", 0.5008, 0.9991, 0.3549], ["Si", 0.5958, 0.704, 0.3537], ["Si", 0.7027, 0.4022, 0.3507], ["Si", 0.8016, 0.0994, 0.3511], ["Si", 0.8933, 0.7986, 0.3513], ["Si", 0.001, 0.5005, 0.3507], ["C", 0.15, 0.05, 0.3169], ["C", 0.45, 0.15, 0.3169], ["C", 0.35, 0.45, 0.3169], ["C", 0.65, 0.55, 0.3169], ["C", 0.55, 0.85, 0.3169], ["C", 0.85, 0.95, 0.3169], ["C", 0.75, 0.25, 0.3169], ["C", 0.05, 0.35, 0.3169], ["C", 0.95, 0.65, 0.3169], ["C", 0.25, 0.75, 0.3169], ["Si", 0.0, 0.0, 0.2817], ["Si", 0.3, 0.1, 0.2817], ["Si", 0.2, 0.4, 0.2817], ["Si", 0.5, 0.5, 0.2817], ["Si", 0.4, 0.8, 0.2817], ["Si", 0.7, 0.9, 0.2817], ["Si", 0.6, 0.2, 0.2817], ["Si", 0.9, 0.3, 0.2817], ["Si", 0.8, 0.6, 0.2817], ["Si", 0.1, 0.7, 0.2817], ["C", 0.25, 0.25, 0.2465], ["C", 0.35, 0.95, 0.2465], ["C", 0.45, 0.65, 0.2465], ["C", 0.55, 0.35, 0.2465], ["C", 0.65, 0.05, 0.2465], ["C", 0.75, 0.75, 0.2465], ["C", 0.85, 0.45, 0.2465], ["C", 0.95, 0.15, 0.2465], ["C", 0.05, 0.85, 0.2465], ["C", 0.15, 0.55, 0.2465], ["Si", 0.1, 0.2, 0.2113], ["Si", 0.2, 0.9, 0.2113], ["Si", 0.3, 0.6, 0.2113], ["Si", 0.4, 0.3, 0.2113], ["Si", 0.5, 1.0, 0.2113], ["Si", 0.6, 0.7, 0.2113], ["Si", 0.7, 0.4, 0.2113], ["Si", 0.8, 0.1, 0.2113], ["Si", 0.9, 0.8, 0.2113], ["Si", 1.0, 0.5, 0.2113], ["C", 0.15, 0.05, 0.1761], ["C", 0.45, 0.15, 0.1761], ["C", 0.35, 0.45, 0.1761], ["C", 0.65, 0.55, 0.1761], ["C", 0.55, 0.85, 0.1761], ["C", 0.85, 0.95, 0.1761], ["C", 0.75, 0.25, 0.1761], ["C", 0.05, 0.35, 0.1761], ["C", 0.95, 0.65, 0.1761], ["C", 0.25, 0.75, 0.1761], ["Si", 0.0, 0.0, 0.1409], ["Si", 0.3, 0.1, 0.1409], ["Si", 0.2, 0.4, 0.1409], ["Si", 0.5, 0.5, 0.1409], ["Si", 0.4, 0.8, 0.1409], ["Si", 0.7, 0.9, 0.1409], ["Si", 0.6, 0.2, 0.1409], ["Si", 0.9, 0.3, 0.1409], ["Si", 0.8, 0.6, 0.1409], ["Si", 0.1, 0.7, 0.1409], ["C", 0.25, 0.25, 0.1056], ["C", 0.35, 0.95, 0.1056], ["C", 0.45, 0.65, 0.1056], ["C", 0.55, 0.35, 0.1056], ["C", 0.65, 0.05, 0.1056], ["C", 0.75, 0.75, 0.1056], ["C", 0.85, 0.45, 0.1056], ["C", 0.95, 0.15, 0.1056], ["C", 0.05, 0.85, 0.1056], ["C", 0.15, 0.55, 0.1056], ["Si", 0.0987, 0.1984, 0.0696], ["Si", 0.1978, 0.8979, 0.0658], ["Si", 0.2991, 0.5994, 0.0699], ["Si", 0.4013, 0.2966, 0.0718], ["Si", 0.4953, 0.9967, 0.0689], ["Si", 0.5971, 0.7, 0.0699], ["Si", 0.6997, 0.3999, 0.0717], ["Si", 0.799, 0.1024, 0.071], ["Si", 0.9022, 0.8036, 0.0694], ["Si", 0.9994, 0.5035, 0.0717], ["C", 0.1455, 0.0499, 0.0282], ["C", 0.4476, 0.1499, 0.0355], ["C", 0.3534, 0.4451, 0.0378], ["C", 0.6502, 0.5477, 0.0364], ["C", 0.5402, 0.8443, 0.0311], ["C", 0.8479, 0.956, 0.0347], ["C", 0.7479, 0.2529, 0.0362], ["C", 0.0472, 0.3548, 0.0379], ["C", 0.9505, 0.651, 0.0344], ["C", 0.2439, 0.7414, 0.0298], ["Si", 0.9743, 0.0328, 0.9934], ["Si", 0.3001, 0.124, 0.996], ["Si", 0.2011, 0.3975, 0.0052], ["Si", 0.5052, 0.4808, 0.0027], ["Si", 0.3955, 0.7599, 0.9916], ["Si", 0.6959, 0.9041, 0.002], ["Si", 0.6, 0.195, 0.0015], ["Si", 0.8947, 0.3195, 0.0031], ["Si", 0.7971, 0.6023, 0.0029], ["Si", 0.0952, 0.6689, 0.9929], ["O", 0.3285, 0.3164, 0.7398], ["O", 0.4715, 0.9328, 0.6018], ["Hf", 0.8467, 0.652, 0.5615], ["O", 0.084, 0.143, 0.7], ["Hf", 0.5208, 0.5225, 0.5662], ["O", 0.5639, 0.4548, 0.7878], ["O", 0.0959, 0.5229, 0.6811], ["O", 0.1701, 0.517, 0.5611], ["O", 0.6553, 0.7018, 0.5435], ["O", 0.3017, 0.0283, 0.7622], ["O", 0.1829, 0.7715, 0.6066], ["Hf", 0.8763, 0.9723, 0.523], ["O", 0.6603, 0.2157, 0.6083], ["O", 0.9503, 0.067, 0.7816], ["Hf", 0.3914, 0.0229, 0.8249], ["O", 0.7789, 0.2611, 0.4434], ["O", 0.9416, 0.6468, 0.4448], ["O", 0.1593, 0.3574, 0.819], ["O", 0.6483, 0.5471, 0.4452], ["Hf", 0.2953, 0.1359, 0.7056], ["O", 0.9424, 0.1893, 0.9746], ["O", 0.82, 0.298, 0.8295], ["Hf", 0.6646, 0.2271, 0.6743], ["O", 0.4076, 0.3688, 0.5938], ["O", 0.2199, 0.7384, 0.4475], ["O", 0.7864, 0.1657, 0.5264], ["Hf", 0.7989, 0.9369, 0.8092], ["O", 0.6812, 0.8059, 0.6572], ["O", 0.2927, 0.9005, 0.5268], ["Hf", 0.3452, 0.4334, 0.8063], ["O", 0.607, 0.3656, 0.5316], ["Al", 0.6688, 0.7609, 0.7448], ["Hf", 0.3191, 0.4783, 0.6984], ["Hf", 0.4597, 0.8143, 0.6537], ["O", 0.7012, 0.7073, 0.8906], ["O", 0.751, 0.7536, 0.976], ["Hf", 0.5075, 0.8545, 0.5259], ["O", 0.1018, 0.8168, 0.7258], ["Hf", 0.8138, 0.3234, 0.5695], ["Hf", 0.6367, 0.2617, 0.8057], ["O", 0.1624, 0.5257, 0.9754], ["Hf", 0.0046, 0.3389, 0.6804], ["O", 0.4877, 0.9102, 0.8767], ["O", 0.2525, 0.017, 0.8685], ["Al", 0.6332, 0.4527, 0.7365], ["O", 0.8053, 0.8793, 0.7441], ["O", 0.9667, 0.8896, 0.6593], ["O", 0.3041, 0.6833, 0.6795], ["Hf", 0.1959, 0.3458, 0.5925], ["Al", 0.6133, 0.201, 0.5092], ["O", 0.8987, 0.6513, 0.6269], ["O", 0.6312, 0.0543, 0.8115], ["Hf", 0.0916, 0.7227, 0.6609], ["O", 0.241, 0.2679, 0.9759], ["O", 0.353, 0.4519, 0.4453], ["O", 0.3084, 0.5811, 0.7563], ["O", 0.6525, 0.0498, 0.9762], ["O", 0.133, 0.0292, 0.4417], ["O", 0.6732, 0.2703, 0.7408], ["Hf", 0.7076, 0.5907, 0.6542], ["O", 0.3711, 0.0631, 0.9541], ["O", 0.4097, 0.5641, 0.8502], ["O", 0.2275, 0.3183, 0.6588], ["O", 0.3046, 0.1511, 0.4775], ["O", 0.5324, 0.4489, 0.6885], ["O", 0.9895, 0.3048, 0.6088], ["Hf", 0.1929, 0.7208, 0.5467], ["O", 0.6868, 0.9127, 0.4846], ["O", 0.5235, 0.0727, 0.5374], ["O", 0.4645, 0.6139, 0.9741], ["O", 0.7963, 0.0725, 0.675], ["Al", 0.3464, 0.9492, 0.9126], ["O", 0.8879, 0.4756, 0.5347], ["O", 0.7999, 0.389, 0.6699], ["O", 0.0597, 0.3519, 0.4448], ["Al", 0.2243, 0.0679, 0.5212], ["O", 0.9389, 0.9549, 0.949], ["Hf", 0.9933, 0.2694, 0.798], ["O", 0.6692, 0.7649, 0.8021], ["O", 0.4377, 0.2406, 0.8245], ["O", 0.4729, 0.8163, 0.4629], ["O", 0.4699, 0.1557, 0.6657], ["O", 0.5408, 0.1817, 0.4592], ["Hf", 0.5372, 0.723, 0.8531], ["O", 0.0251, 0.7069, 0.9467], ["O", 0.9869, 0.7713, 0.53], ["O", 0.7128, 0.4936, 0.5958], ["Hf", 0.9717, 0.9768, 0.7191], ["O", 0.5168, 0.6317, 0.6252], ["O", 0.3928, 0.8198, 0.8036], ["Hf", 0.464, 0.1431, 0.5958], ["O", 0.5111, 0.8017, 0.721], ["O", 0.3981, 0.6666, 0.5388], ["Al", 0.8038, 0.9257, 0.6375], ["O", 0.5533, 0.3396, 0.9761], ["O", 0.9643, 0.3539, 0.743], ["Hf", 0.3126, 0.8061, 0.7441], ["O", 0.313, 0.9396, 0.6834], ["O", 0.3321, 0.8073, 0.946], ["O", 0.88, 0.9587, 0.4466], ["O", 0.845, 0.461, 0.9763], ["O", 0.908, 0.8785, 0.8574], ["O", 0.265, 0.1634, 0.5696], ["Hf", 0.8741, 0.7953, 0.9147], ["O", 0.0473, 0.064, 0.5255], ["O", 0.8094, 0.9219, 0.5814], ["O", 0.7241, 0.603, 0.7229]]}, "structure_after_r2scan": {"lattice_angstrom": [[8.708, 4.354, 0.0], [-4.354, 8.708, 0.0], [0.0, 0.0, 30.912]], "sites_fractional": [["Si", 0.0046, 0.9997, 0.4131], ["Si", 0.2814, 0.0982, 0.4283], ["Si", 0.2078, 0.4008, 0.421], ["Si", 0.5014, 0.4994, 0.4212], ["Si", 0.3739, 0.7895, 0.425], ["Si", 0.724, 0.9087, 0.4316], ["Si", 0.6337, 0.214, 0.4205], ["Si", 0.9202, 0.3062, 0.4187], ["Si", 0.7967, 0.5976, 0.4211], ["Si", 0.0871, 0.6946, 0.4198], ["C", 0.2559, 0.2473, 0.3888], ["C", 0.3486, 0.9504, 0.3915], ["C", 0.4448, 0.6506, 0.3884], ["C", 0.5564, 0.3515, 0.3867], ["C", 0.6589, 0.0485, 0.3911], ["C", 0.7465, 0.756, 0.3912], ["C", 0.8538, 0.4526, 0.386], ["C", 0.955, 0.1539, 0.3837], ["C", 0.048, 0.8439, 0.3839], ["C", 0.1499, 0.5484, 0.3866], ["Si", 0.1066, 0.2015, 0.351], ["Si", 0.2023, 0.8999, 0.3519], ["Si", 0.2996, 0.5997, 0.3518], ["Si", 0.4038, 0.298, 0.3527], ["Si", 0.5016, 0.9991, 0.3552], ["Si", 0.5969, 0.7038, 0.3539], ["Si", 0.7031, 0.4018, 0.3511], ["Si", 0.8018, 0.0998, 0.3514], ["Si", 0.8954, 0.7989, 0.3515], ["Si", 0.0016, 0.5008, 0.3511], ["C", 0.15, 0.05, 0.3169], ["C", 0.45, 0.15, 0.3169], ["C", 0.35, 0.45, 0.3169], ["C", 0.65, 0.55, 0.3169], ["C", 0.55, 0.85, 0.3169], ["C", 0.85, 0.95, 0.3169], ["C", 0.75, 0.25, 0.3169], ["C", 0.05, 0.35, 0.3169], ["C", 0.95, 0.65, 0.3169], ["C", 0.25, 0.75, 0.3169], ["Si", 0.0, 0.0, 0.2817], ["Si", 0.3, 0.1, 0.2817], ["Si", 0.2, 0.4, 0.2817], ["Si", 0.5, 0.5, 0.2817], ["Si", 0.4, 0.8, 0.2817], ["Si", 0.7, 0.9, 0.2817], ["Si", 0.6, 0.2, 0.2817], ["Si", 0.9, 0.3, 0.2817], ["Si", 0.8, 0.6, 0.2817], ["Si", 0.1, 0.7, 0.2817], ["C", 0.25, 0.25, 0.2465], ["C", 0.35, 0.95, 0.2465], ["C", 0.45, 0.65, 0.2465], ["C", 0.55, 0.35, 0.2465], ["C", 0.65, 0.05, 0.2465], ["C", 0.75, 0.75, 0.2465], ["C", 0.85, 0.45, 0.2465], ["C", 0.95, 0.15, 0.2465], ["C", 0.05, 0.85, 0.2465], ["C", 0.15, 0.55, 0.2465], ["Si", 0.1, 0.2, 0.2113], ["Si", 0.2, 0.9, 0.2113], ["Si", 0.3, 0.6, 0.2113], ["Si", 0.4, 0.3, 0.2113], ["Si", 0.5, 1.0, 0.2113], ["Si", 0.6, 0.7, 0.2113], ["Si", 0.7, 0.4, 0.2113], ["Si", 0.8, 0.1, 0.2113], ["Si", 0.9, 0.8, 0.2113], ["Si", 1.0, 0.5, 0.2113], ["C", 0.15, 0.05, 0.1761], ["C", 0.45, 0.15, 0.1761], ["C", 0.35, 0.45, 0.1761], ["C", 0.65, 0.55, 0.1761], ["C", 0.55, 0.85, 0.1761], ["C", 0.85, 0.95, 0.1761], ["C", 0.75, 0.25, 0.1761], ["C", 0.05, 0.35, 0.1761], ["C", 0.95, 0.65, 0.1761], ["C", 0.25, 0.75, 0.1761], ["Si", 0.0, 0.0, 0.1409], ["Si", 0.3, 0.1, 0.1409], ["Si", 0.2, 0.4, 0.1409], ["Si", 0.5, 0.5, 0.1409], ["Si", 0.4, 0.8, 0.1409], ["Si", 0.7, 0.9, 0.1409], ["Si", 0.6, 0.2, 0.1409], ["Si", 0.9, 0.3, 0.1409], ["Si", 0.8, 0.6, 0.1409], ["Si", 0.1, 0.7, 0.1409], ["C", 0.25, 0.25, 0.1056], ["C", 0.35, 0.95, 0.1056], ["C", 0.45, 0.65, 0.1056], ["C", 0.55, 0.35, 0.1056], ["C", 0.65, 0.05, 0.1056], ["C", 0.75, 0.75, 0.1056], ["C", 0.85, 0.45, 0.1056], ["C", 0.95, 0.15, 0.1056], ["C", 0.05, 0.85, 0.1056], ["C", 0.15, 0.55, 0.1056], ["Si", 0.0987, 0.1986, 0.0696], ["Si", 0.1985, 0.8983, 0.0662], ["Si", 0.2997, 0.5993, 0.0701], ["Si", 0.4012, 0.2968, 0.0719], ["Si", 0.4959, 0.997, 0.0691], ["Si", 0.5975, 0.7, 0.0699], ["Si", 0.6998, 0.4001, 0.0718], ["Si", 0.7992, 0.1025, 0.0711], ["Si", 0.9024, 0.8038, 0.0697], ["Si", 0.9995, 0.5036, 0.0718], ["C", 0.1463, 0.0495, 0.0286], ["C", 0.4477, 0.1498, 0.0359], ["C", 0.3538, 0.4452, 0.0382], ["C", 0.6507, 0.5479, 0.0368], ["C", 0.5413, 0.8445, 0.0315], ["C", 0.8488, 0.9561, 0.0353], ["C", 0.7481, 0.2531, 0.0366], ["C", 0.0474, 0.355, 0.0384], ["C", 0.9513, 0.6517, 0.0351], ["C", 0.2459, 0.7427, 0.0306], ["Si", 0.9756, 0.0334, 0.9947], ["Si", 0.3007, 0.1236, 0.9967], ["Si", 0.2013, 0.3974, 0.006], ["Si", 0.5055, 0.4812, 0.0034], ["Si", 0.3982, 0.7613, 0.9928], ["Si", 0.6971, 0.9047, 0.0027], ["Si", 0.6, 0.1957, 0.0023], ["Si", 0.8952, 0.3198, 0.0039], ["Si", 0.798, 0.6024, 0.0036], ["Si", 0.099, 0.6702, 0.995], ["O", 0.3562, 0.314, 0.7413], ["O", 0.4997, 0.9303, 0.6041], ["Hf", 0.8729, 0.6493, 0.5641], ["O", 0.1118, 0.1382, 0.7011], ["Hf", 0.549, 0.5175, 0.5684], ["O", 0.5928, 0.4515, 0.7896], ["O", 0.1238, 0.5195, 0.6844], ["O", 0.1997, 0.5077, 0.5617], ["O", 0.6807, 0.695, 0.5459], ["O", 0.3314, 0.0286, 0.7634], ["O", 0.2086, 0.7571, 0.6072], ["Hf", 0.9017, 0.9642, 0.523], ["O", 0.6926, 0.209, 0.6106], ["O", 0.9778, 0.0619, 0.783], ["Hf", 0.4188, 0.0234, 0.8259], ["O", 0.7826, 0.26, 0.445], ["O", 0.9431, 0.6475, 0.4456], ["O", 0.185, 0.3546, 0.8202], ["O", 0.65, 0.5471, 0.4458], ["Hf", 0.3226, 0.1338, 0.7065], ["O", 0.9428, 0.1893, 0.9758], ["O", 0.848, 0.2947, 0.8315], ["Hf", 0.6923, 0.2211, 0.6763], ["O", 0.436, 0.3642, 0.5965], ["O", 0.2234, 0.7396, 0.4489], ["O", 0.8159, 0.1584, 0.5274], ["Hf", 0.8232, 0.9347, 0.8099], ["O", 0.7097, 0.8, 0.6585], ["O", 0.3176, 0.8938, 0.5307], ["Hf", 0.3705, 0.4294, 0.8076], ["O", 0.6382, 0.3569, 0.5354], ["Al", 0.6972, 0.7544, 0.7467], ["Hf", 0.3477, 0.476, 0.6998], ["Hf", 0.4891, 0.8096, 0.6552], ["O", 0.716, 0.7002, 0.8919], ["O", 0.7543, 0.7546, 0.9771], ["Hf", 0.5304, 0.8477, 0.526], ["O", 0.13, 0.8152, 0.7271], ["Hf", 0.8425, 0.3177, 0.5707], ["Hf", 0.6634, 0.26, 0.8084], ["O", 0.1626, 0.5265, 0.9769], ["Hf", 0.0331, 0.3353, 0.6821], ["O", 0.5066, 0.9078, 0.8791], ["O", 0.2743, 0.0184, 0.8675], ["Al", 0.6631, 0.4457, 0.7384], ["O", 0.8341, 0.8719, 0.7455], ["O", 0.9952, 0.8849, 0.6602], ["O", 0.3311, 0.6809, 0.6809], ["Hf", 0.2254, 0.339, 0.5938], ["Al", 0.6437, 0.1971, 0.5096], ["O", 0.9267, 0.6443, 0.6297], ["O", 0.6559, 0.0522, 0.814], ["Hf", 0.1188, 0.7176, 0.6624], ["O", 0.2411, 0.2677, 0.9772], ["O", 0.3537, 0.4512, 0.446], ["O", 0.3372, 0.579, 0.7576], ["O", 0.6526, 0.0506, 0.9774], ["O", 0.1321, 0.0353, 0.4423], ["O", 0.6979, 0.2618, 0.7434], ["Hf", 0.7342, 0.5842, 0.6565], ["O", 0.3712, 0.0647, 0.9545], ["O", 0.43, 0.561, 0.8516], ["O", 0.2549, 0.3158, 0.6605], ["O", 0.3175, 0.1356, 0.4777], ["O", 0.5617, 0.4434, 0.6907], ["O", 0.0172, 0.3016, 0.6112], ["Hf", 0.219, 0.7113, 0.5469], ["O", 0.6986, 0.9019, 0.4853], ["O", 0.5552, 0.0669, 0.5387], ["O", 0.4651, 0.6146, 0.9753], ["O", 0.8226, 0.0645, 0.6772], ["Al", 0.3608, 0.9496, 0.913], ["O", 0.9173, 0.4725, 0.5381], ["O", 0.827, 0.3835, 0.6733], ["O", 0.0613, 0.3521, 0.4455], ["Al", 0.2485, 0.0595, 0.5239], ["O", 0.938, 0.9573, 0.95], ["Hf", 0.0197, 0.2632, 0.8002], ["O", 0.6942, 0.763, 0.8039], ["O", 0.4641, 0.2396, 0.827], ["O", 0.4795, 0.8149, 0.4635], ["O", 0.4979, 0.1528, 0.6669], ["O", 0.5497, 0.1901, 0.4631], ["Hf", 0.556, 0.7208, 0.8537], ["O", 0.0358, 0.7144, 0.9485], ["O", 0.0125, 0.7637, 0.5313], ["O", 0.7403, 0.4867, 0.5986], ["Hf", 0.9976, 0.9726, 0.72], ["O", 0.542, 0.6247, 0.6275], ["O", 0.4192, 0.819, 0.8047], ["Hf", 0.4962, 0.139, 0.5964], ["O", 0.5399, 0.7961, 0.7228], ["O", 0.4248, 0.6586, 0.5398], ["Al", 0.8319, 0.9196, 0.6385], ["O", 0.5536, 0.34, 0.977], ["O", 0.992, 0.3459, 0.7449], ["Hf", 0.3406, 0.804, 0.7451], ["O", 0.3443, 0.9367, 0.6854], ["O", 0.3394, 0.8103, 0.9469], ["O", 0.885, 0.9596, 0.4474], ["O", 0.8463, 0.4612, 0.9774], ["O", 0.9244, 0.8776, 0.8595], ["O", 0.2948, 0.1573, 0.571], ["Hf", 0.8843, 0.7947, 0.9163], ["O", 0.0722, 0.0527, 0.5297], ["O", 0.8371, 0.911, 0.5821], ["O", 0.7529, 0.5968, 0.7252]]}, "definitions": "The barrier for holes is the channel's valence edge less the insulator's, and that for electrons is the insulator's conduction edge less the channel's. By our own rule, the glass's valence edge passes over one filled level for every 20 anions, which in oxides usually puts it 0.2 to 0.7 eV under the highest, and with nitrogen can put it further. Its conduction edge passes over up to as many empty levels that are spread over fewer than ten atoms.", "run_times": ["r²SCAN and HSE06 on the channel's crystal in our DFT code (8 atoms): 9 s on 16 vCPUs (AMD EPYC).", "melt, quench and vibrations of the glass with PET-MAD, 6 runs (116 atoms): 1,861 to 2,797 s each on 4 vCPUs (AMD EPYC).", "r²SCAN relaxation of the glass in our DFT code, 6 runs (116 atoms): 190 to 754 s each on 16 vCPUs (AMD EPYC, Intel Xeon).", "levels of the glass in our DFT code, once with HSE06 and twice with dielectric-dependent PBE0, 6 runs (116 atoms): 586 to 992 s each on 16 vCPUs (AMD EPYC, Intel Xeon).", "melt and quench of the insulator on the channel with PET-MAD, 10 runs (237 atoms): 567 to 1,120 s each on 16 vCPUs (AMD EPYC, Intel Xeon).", "r²SCAN relaxation of the stack in our DFT code, 10 runs (237 atoms): 98 to 261 s each on 16 vCPUs (AMD EPYC, Intel Xeon)."]}